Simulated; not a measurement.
{"formula": "Pt4AgB", "space_group": "C2/c", "property": "electric field gradients and quadrupole couplings", "method": {"name": "r²SCAN", "program": "dft", "known_error": "These runs use's own PAW data, which differ from the ground state's."}, "notes": ["The gradients are for atoms at rest. Vzz is the tensor's principal value of largest size. A coupling is the size of eQVzz/h, for the isotope's tabulated quadrupole moment Q (Stone, IAEA, INDC(NDS)-0833, 2021). A site's number counts its element's sites in the structure's order.", "Spin–orbit coupling is left out, which can move the gradients at and beside Pt. In our tests it moved some heavy elements' by next to nothing, and Bi's in Bi₂Se₃ by over half."], "caution": "Some of these results are doubtful; see the notes after them.", "values": {"sites": {"Pt1": {"Vzz_1e21_V_per_m2": 3.42, "asymmetry": 0.54, "Vzz_axis": "at 54° to its shortest bond (to B)"}, "Pt2": {"Vzz_1e21_V_per_m2": 3.75, "asymmetry": 0.93, "Vzz_axis": "at 13° to its shortest bond (to B)"}, "Ag": {"Vzz_1e21_V_per_m2": 2.37, "asymmetry": 0.52}, "B": {"Vzz_1e21_V_per_m2": 0.16, "asymmetry": 0.87, "isotope": "11B", "quadrupole_coupling_size_MHz": 0.16, "highest_NQR_line_MHz": 0.09}}}, "structure": {"cell": {"a": 12.866, "b": 4.984, "c": 5.709, "beta": 107.41}, "sites": [["Pt", "8f", 0.0945, 0.0719, 0.9397], ["Pt", "8f", 0.197, 0.4008, 0.6421], ["Ag", "4e", 0, 0.4226, 0.25], ["B", "4c", 0.25, 0.25, 0]], "relaxed_in": "r²SCAN", "starting_structure": "a calculated one from the Alexandria database"}, "ground_state": {"method": "r²SCAN", "program": "dft", "energy_above_hull_meV_per_atom": 73, "magnetic_order": "none"}, "notes_on_the_results": {"notes": ["By Löwdin's projections in the DFT code, Pt1's d orbitals hold 9.04 electrons, and dxy + dx²−y² − (dxz + dyz)/2 − dz² is −0.03, with z along the axis of Vzz; Pt2's d orbitals hold 8.98 electrons, and dxy + dx²−y² − (dxz + dyz)/2 − dz² is +0.13, with z along the axis of Vzz. These counts move charge from anions to cations, so they compare only between sites with like neighbours, and to about 0.03 electron. A positive imbalance makes Vzz more positive, but uneven p orbitals, which aren't counted, often outweigh it.", "The gradient at Pt1 and Pt2 is what is left of large parts that cancel.", "At Ag and B, a coarser mesh of k-points may change the gradient by up to a quarter, or by 0.04 × 10²¹ V/m² where it is small.", "We haven't compared a gradient at Pt1 and Pt2 with measurement, so the known error doesn't cover it.", "Where the asymmetry is near 1, Vzz's sign and axis say little."]}, "run_times": {"this_property": ["r²SCAN single point with electric field gradients (12 atoms, 1,188 k-points): 61 s on 16 vCPUs (Intel Xeon).", "r²SCAN single point with electric field gradients on a coarser k-mesh as a check (12 atoms, 540 k-points): 64 s on 4 vCPUs (Intel Xeon).", "r²SCAN single point (12 atoms, 540 k-points): 31 s on 16 vCPUs (Intel Xeon).", "Together these used 29 vCPU-minutes."]}}